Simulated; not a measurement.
{"material": "amorphous Cu₆₆Si₃₄", "nominal_atomic_percent": {"Cu": 66.0, "Si": 34.0}, "how_its_cells_were_made": "The learned potential PET-MAD-S 1.6 cooled 6 melts of about 100 atoms (starting temperature 1100 to 1200 K) at 12 to 38 K/ps, with its pressure corrected to DFT's, to 45% of their starting temperature, and then to 300 K in a few ps. VASP, in r²SCAN at one k-point, without spin, then relaxed each glass's atoms and volume at 0 K. So fast a quench leaves more disorder than a real glass has, and the composition may really crystallise or unmix.", "cell": "Number 4 of 6. One cell's values scatter about the glass's.", "atoms_in_the_cell": {"Cu": 66, "Si": 34}, "structure": {"method": "A learned potential's quench, relaxed in r²SCAN by VASP.", "cubic_cell_side_angstrom": 10.86, "positions_angstrom": {"Cu": [[5.58, 4.37, 4.1], [1.97, 9.5, 3.57], [8.53, 3.66, 6.63], [8.64, 8.61, 9.11], [0.07, 9.76, 9.01], [6.55, 1.94, 3.27], [5.0, 2.19, 1.26], [2.41, 6.49, 7.46], [1.32, 5.93, 0.77], [1.66, 3.03, 3.12], [10.69, 7.34, 7.99], [7.9, 9.16, 2.31], [6.16, 7.32, 1.53], [0.63, 5.32, 9.14], [4.53, 9.3, 4.41], [4.29, 3.24, 5.85], [7.39, 5.13, 0.45], [2.81, 10.27, 6.16], [4.66, 0.89, 4.95], [2.8, 1.08, 1.72], [2.9, 3.58, 0.89], [8.65, 6.76, 3.16], [6.8, 10.37, 4.38], [0.51, 0.83, 2.82], [3.85, 6.35, 0.8], [4.55, 6.55, 9.19], [5.97, 1.7, 9.86], [0.1, 10.37, 4.96], [3.86, 8.84, 1.95], [9.44, 1.1, 1.02], [2.17, 7.34, 9.81], [9.95, 4.56, 4.61], [4.21, 10.17, 8.73], [1.49, 3.02, 9.63], [6.66, 2.0, 5.85], [8.9, 0.52, 3.38], [2.07, 4.17, 6.6], [4.56, 6.71, 3.29], [10.84, 2.04, 5.07], [10.44, 1.36, 9.56], [7.73, 4.21, 2.76], [8.45, 7.33, 0.63], [0.84, 0.02, 0.45], [4.22, 4.42, 8.02], [9.02, 5.77, 9.46], [6.23, 4.89, 6.54], [3.04, 4.84, 4.07], [2.89, 7.53, 4.94], [1.94, 0.56, 8.57], [9.64, 9.49, 0.31], [4.38, 1.49, 7.59], [7.75, 3.51, 9.52], [9.58, 6.9, 5.68], [0.19, 7.69, 3.66], [8.32, 1.64, 8.06], [4.19, 8.23, 6.96], [4.6, 10.68, 0.35], [10.03, 3.04, 2.62], [6.96, 0.39, 1.19], [8.78, 0.57, 5.84], [9.73, 3.55, 0.11], [5.09, 4.2, 10.43], [1.05, 6.0, 5.22], [9.62, 9.27, 6.79], [1.18, 8.52, 1.15], [6.18, 8.41, 8.52]], "Si": [[5.44, 10.27, 6.66], [7.02, 9.13, 0.05], [2.53, 9.68, 10.38], [2.29, 0.93, 4.3], [4.78, 8.39, 10.55], [9.8, 5.55, 1.32], [10.73, 0.74, 7.25], [10.68, 4.98, 6.9], [6.19, 3.01, 7.9], [2.83, 5.0, 9.84], [5.52, 4.89, 1.85], [1.98, 1.85, 6.52], [5.07, 0.02, 2.67], [8.07, 7.0, 7.48], [8.21, 0.23, 9.97], [0.89, 8.38, 5.97], [6.17, 7.3, 6.12], [8.93, 8.99, 4.47], [6.66, 5.55, 8.9], [0.75, 2.3, 0.94], [6.55, 7.89, 3.88], [10.34, 9.63, 2.52], [2.33, 7.05, 2.64], [10.59, 7.36, 10.42], [7.69, 5.4, 4.85], [4.01, 2.64, 3.41], [8.52, 2.62, 4.46], [2.13, 8.87, 8.03], [7.63, 10.27, 7.62], [0.75, 5.19, 2.95], [3.56, 1.66, 10.05], [4.11, 5.76, 5.96], [9.99, 3.48, 8.59], [7.47, 2.66, 0.92]]}}, "density": {"method": "The volume that VASP's r²SCAN gave after the learned potential's quench.", "known_error": "Against 31 measured amorphous metals it was 3% high on average, and its root-mean-square error in a change was 9%.", "g_per_cm3": 6.67}, "resistivity": {"method": "Calculated by the Kubo–Greenwood formula, in r²SCAN without spin, by our plane-wave PAW DFT code, at 500 eV on a shifted 3×3×3 mesh. The formula's delta function is broadened to a half-width of 0.1 eV at 1/e of its height. The conductivity is averaged over the axes. The structure is VASP's relaxed one, with no thermal motion, so the temperature enters only by the Fermi function. Spin–orbit coupling, localisation beyond the cell, and a real sample's impurities, voids and surfaces are left out.", "known_error": "It narrowly missed our bar on 93 measured amorphous metals with under 40% of Mn, Fe and Co. It was about 10% low on average, and the root-mean-square error of the logarithm was 26% (32% among films), against 53% for one constant. By a split made afterwards, the 71 that are based on transition metals give 21% against 28%, with 83% of clearly different pairs in the right order, where our bar is 85%. All ten that measure over 300 µΩ cm came out at 0.4 to 0.7 of that. Only one of the 93 held nitrogen, and none was a boride or phosphide of an early transition metal.", "cautions": ["Some of these results are doubtful; see the notes after them."], "at_300_k_microohm_cm": 138.0, "at_other_broadenings_microohm_cm": {"0.05 eV": 187.0, "0.2 eV": 126.0, "0.4 eV": 119.0}, "notes_on_the_results": {"cautions": ["Halving or doubling the broadening changes it by over a fifth, so it isn't converged.", "Among the checked alloys that were calculated at 100 to 200 µΩ cm, one constant did as well as this method (22%), so a small difference from another such alloy may not be real."]}}, "density_of_states": {"method": "Our sums over the same levels, in r²SCAN without spin, by our plane-wave PAW DFT code, each broadened by exp(−x²/s²) with s = 0.15 eV, and counting both spins.", "known_error": "It wasn't checked against measurements. A measured Sommerfeld coefficient is larger than the bare one, by the electrons' coupling to vibrations and spins.", "at_the_fermi_level_per_ev_and_atom": 0.26}, "run_times": ["r²SCAN ground state and Kubo–Greenwood sums in our DFT code (100 atoms): 151 s on 16 vCPUs (AMD EPYC)."]}